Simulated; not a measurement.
{"formula": "Mg2PdZn5", "space_group": "I4/mmm", "property": "plasma frequency and Fermi velocity", "method": {"name": "r²SCAN", "program": "The DFT code and BoltzTraP2 26.3.1", "known_error": "In our tests on 28 metals, its plasma frequencies missed the measured ones by 13% in the median and were mostly too high, most of all in the magnets Fe and FeSn, at 1.7 and 2.6 times the measured."}, "notes": ["BoltzTraP2 interpolated the bands from 1063 irreducible k-points. The sums over the Fermi surface are at 300 K, without spin–orbit coupling. The plasma frequency is Drude's, unscreened. All electrons are taken to have one mean free path λ, which isn't calculated. Correlations that make electrons heavier are left out."], "structure": {"cell": {"a": 5.493, "c": 8.069}, "sites": [["Mg", "4c", 0, 0.5, 0], ["Pd", "2a", 0, 0, 0], ["Zn", "2b", 0, 0, 0.5], ["Zn", "8f", 0.25, 0.25, 0.25]], "relaxed_in": "r²SCAN", "starting_structure": "a calculated one from the Alexandria database"}, "values": {"plasma_frequency_eV": 7.69, "rms_fermi_velocity_1e5_m_per_s": 10.9, "resistivity_times_mean_free_path_1e-16_ohm_m2": 9.61, "lowest_plasma_frequency_eV": 7.24, "highest_plasma_frequency_eV": 7.9, "resistivity_times_mean_free_path_along_best_axis_1e-16_ohm_m2": 9.21, "resistivity_times_mean_free_path_along_worst_axis_1e-16_ohm_m2": 10.5}, "ground_state": {"method": "r²SCAN", "program": "dft", "energy_above_hull_meV_per_atom": 112, "magnetic_order": "none"}, "notes_on_the_results": {"notes": ["The plasma frequency is 7.90 eV in the ab plane and 7.24 along c, with a root mean square of 7.69. On their own k-mesh, these sums have 0.29 states per eV and atom at the Fermi level.", "The resistivity times λ is 9.21 × 10⁻¹⁶ Ω m² in the ab plane and 10.5 along c, with a harmonic mean of 9.61."]}, "run_times": {"this_property": ["r²SCAN single point with band energies, 2 runs (8 atoms, 7×7×7 k-mesh): 8 s (bands at 66 k-points) and 9 s (bands at 163 k-points) on 4 vCPUs (AMD EPYC).", "r²SCAN single point with band energies, 5 runs (8 atoms, 7×7×7 k-mesh): from 9 s (bands at 405 k-points) to 16 s (bands at 320 k-points) on 16 vCPUs (AMD EPYC), summing to 57 s.", "BoltzTraP2, band interpolation and Boltzmann transport, 4 runs (8 atoms, 6 bands): from 11 s (405 irreducible k-points) to 19 s (66 irreducible k-points) on 4 vCPUs (Intel Xeon), summing to 60 s.", "Together these used 20 vCPU-minutes."]}}